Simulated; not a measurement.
{"formula": "BAs", "space_group": "F-43m", "property": "relaxed structure and ground state", "method": {"name": "RPBE", "program": "dft", "in_general": "The crystal is relaxed with density functional theory in a plane-wave PAW code, using RPBE, a GGA functional, with spin. DFT starts from a learned potential's guess (PET-MAD or PET-OMat) where that lies near the starting structure, and from the starting structure too where the guess goes far. A few collinear magnetic orders are tried wherever a moment survives, and the relaxation keeps the starting symmetry unless such an order lowers it. All this is at 0 K, for perfectly ordered crystals, without zero-point energy, spin–orbit coupling, a Hubbard U or long-range dispersion forces."}, "values": {"volume_Å3_per_atom": 14.18, "density_g_per_cm3": 5.02, "formation_energy_eV_per_atom": 0.014, "band_gap_eV": 1.26, "least_direct_gap_eV": 3.23, "magnetic_order": "none"}, "structure": {"cell": {"a": 4.841}, "sites": [["B", "4a", 0, 0, 0], ["As", "4c", 0.25, 0.25, 0.25]], "relaxed_in": "RPBE", "starting_structure": "a measured one from the Crystallography Open Database", "before_relaxation": {"space_group": "F-43m", "cell": {"a": 4.777}, "sites": [["B", "4a", 0, 0, 0], ["As", "4c", 0.25, 0.25, 0.25]]}}, "measured": ["Measured at an unlisted temperature: a = 4.777 Å (Wyckoff, Crystal Structures, volume 1, 1963; COD 9008833). The relaxed volume is 4.1% larger."], "notes_on_the_results": {"notes": ["Relaxed BAs: space group F-43m, 2 atoms in the primitive cell, 14.18 Å³ per atom, 5.02 g/cm³", "Neighbours: B has 4 As at 2.10 Å. As has 4 B at 2.10 Å.", "Formation energy: 0.014 eV per atom, from α-rhombohedral B (space group R-3m) and grey As (space group R-3m).", "Magnetism: no moments survive from a start with parallel spins.", "Band gap (RPBE): 1.26 eV, indirect, from Γ to a point near k = (0.78, 0, 0). The least direct gap is 3.23 eV, at Γ. Here k is in the reciprocal axes of the conventional cell."]}, "run_times": {"this_calculation": ["RPBE single point, 2 runs (2 atoms): 1 s (7×7×7 k-mesh, spin-polarised) and 1 s (11×11×11 k-mesh) on 4 vCPUs (Intel Xeon).", "RPBE relaxation (2 atoms, 7×7×7 k-mesh, 5 steps): 2 s on 4 vCPUs (Intel Xeon).", "RPBE single point with band energies, 2 runs (2 atoms, 7×7×7 k-mesh): 1 s (bands at 73 k-points) and 1 s (bands at 8 k-points) on 4 vCPUs (Intel Xeon).", "Together these used 24 vCPU-seconds."]}}